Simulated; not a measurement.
{"formula": "Mg2HfIr3", "space_group": "Cmmm", "property": "plasma frequency and Fermi velocity", "method": {"name": "r²SCAN", "program": "The DFT code and BoltzTraP2 26.3.1", "known_error": "In our tests on 28 metals, its plasma frequencies missed the measured ones by 13% in the median and were mostly too high, most of all in the magnets Fe and FeSn, at 1.7 and 2.6 times the measured."}, "notes": ["BoltzTraP2 interpolated the bands from 478 irreducible k-points. The sums over the Fermi surface are at 300 K, without spin–orbit coupling. The plasma frequency is Drude's, unscreened. All electrons are taken to have one mean free path λ, which isn't calculated. Correlations that make electrons heavier are left out."], "values": {"plasma_frequency_eV": 5.52, "rms_fermi_velocity_1e5_m_per_s": 8.43, "resistivity_times_mean_free_path_1e-16_ohm_m2": 14.2, "lowest_plasma_frequency_eV": 5.45, "highest_plasma_frequency_eV": 5.61, "resistivity_times_mean_free_path_along_best_axis_1e-16_ohm_m2": 13.8, "resistivity_times_mean_free_path_along_worst_axis_1e-16_ohm_m2": 14.8}, "structure": {"cell": {"a": 4.471, "b": 13.388, "c": 6.245}, "sites": [["Mg", "2a", 0, 0, 0], ["Mg", "2d", 0, 0, 0.5], ["Mg", "4i", 0, 0.3323, 0], ["Hf", "4j", 0, 0.3377, 0.5], ["Ir", "4l", 0, 0.5, 0.2434], ["Ir", "8n", 0, 0.1672, 0.2476]], "relaxed_in": "r²SCAN", "starting_structure": "a calculated one from the Alexandria database"}, "ground_state": {"method": "r²SCAN", "program": "dft", "energy_above_hull_meV_per_atom": 0, "magnetic_order": "none"}, "notes_on_the_results": {"notes": ["The plasma frequency is 5.61 eV along a, 5.51 along c and 5.45 along b, with a root mean square of 5.52. On their own k-mesh, these sums have 0.26 states per eV and atom at the Fermi level.", "The resistivity times λ is 13.8 × 10⁻¹⁶ Ω m² along c, 14.0 along a and 14.8 along b, with a harmonic mean of 14.2."]}, "run_times": {"this_property": ["r²SCAN single point with band energies, 5 runs (12 atoms, 270 k-points): from 11 s (bands at 83 k-points) to 21 s (bands at 320 k-points) on 16 vCPUs (AMD EPYC), summing to 87 s.", "BoltzTraP2, band interpolation and Boltzmann transport, 3 runs (12 atoms, 6 bands): from 14 s (83 irreducible k-points) to 14 s (478 irreducible k-points) on 4 vCPUs (AMD EPYC), summing to 42 s.", "Together these used 26 vCPU-minutes."]}}